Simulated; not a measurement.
{"formula": "Ba2SmReO6", "space_group": "Fm-3m", "property": "altermagnetism and spin splitting", "method": {"name": "r²SCAN", "program": "our DFT code", "known_error": "Its classing of a given order agreed with a second analysis for all 137 antiferromagnets in our tests, so it is as sure as the calculated order and structure."}, "notes": ["These values belong to the calculated collinear order, which may well not be the real one, and another order would have others.", "In the calculated order, spins are opposed in half of the Re–Re pairs at 6.00 Å and in all at 8.48 Å. The real crystal's pattern can be another.", "The class leaves out the moments of the 4f electrons that are held in the core, and so holds only while those have no order of their own.", "The values leave out spin–orbit coupling.", "The remaining notes are on the crystal's structure and ground state.", "Sm is calculated as trivalent, with its 4f electrons held in the core, so their moment and levels are left out. Its PAW file is pslibrary's, regenerated with an added f projector that was set by agreement with VASP.", "Without a U, r²SCAN can turn an insulating oxide or halide with moments into a metal.", "The ground state's values with spin–orbit coupling are our DFT code's without it, plus the changes that VASP finds in r²SCAN, since our DFT code can't add it with our PAW files that hold 4f electrons in the core.", "The magnetic orders were compared without spin–orbit coupling, which is strong on Re, and can change which is lowest.", "r²SCAN can give a metal moments that are too large, or that the real one lacks, and can choose the wrong order."], "caution": "The crystal's structure or ground state is in some doubt; see the notes after the results.", "values": {"is_altermagnet_without_4f_moments": false, "largest_spin_moment_within_a_sphere_without_4f_moments_μB": 0.85}, "structure": {"cell": {"a": 8.483}, "sites": [["Ba", "8c", 0.25, 0.25, 0.25], ["Sm", "4a", 0, 0, 0], ["Re", "4b", 0.5, 0.5, 0.5], ["O", "24e", 0.269, 0, 0]], "relaxed_in": "r²SCAN", "starting_structure": "a calculated one from the Materials Project"}, "ground_state": {"method": "r²SCAN", "program": "our DFT code", "energy_above_hull_meV_per_atom": 0, "magnetic_order_without_4f_moments": "antiferromagnetic"}, "notes_on_the_results": {"notes": ["It isn't an altermagnet, since a translation takes one spin's atoms to the other's, which makes the two spins' bands the same at every k-point. None of the orders that were searched is one.", "The remaining notes are on the crystal's structure and ground state.", "The Re ions lie on a symmetry axis and, by a rough count from the net moment, may have their d level partly filled. Uniform strains that split it led to no clearly lower state, but no run started from a Jahn–Teller distortion that alternates from ion to ion. So r²SCAN could have missed a gap that needs such a distortion, or an order of the orbitals or charges."]}}